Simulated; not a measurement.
{"formula": "NbO2F", "space_group": "Cc", "property": "infrared spectrum", "method": {"name": "r²SCAN, from the harmonic vibrations at Γ and the Born charges", "program": "dft", "known_error": "In our tests of r²SCAN on 200 measured infrared and Raman lines of 41 crystals, half of the frequencies were within 1.6% and nine in ten within 7%, soft ones worst, but no intensity was compared with a measurement."}, "notes": ["By symmetry, the optical modes are 10A′ + 11A″, seen in both Raman and infrared spectra.", "Only a few kinds of bond are examined in naming a mode's motion, so it may also stretch others.", "The lines are at their harmonic, transverse frequencies. Stability away from Γ wasn't calculated. Intensities are areas, averaged over directions and for a mole of the formula as it's written. A relative one has the largest as 100. Brackets give the direction of the field that is absorbed. Only the main shares of the kinetic energy are given.", "The remaining notes are on the crystal's structure and ground state.", "The gap in r²SCAN is typically 20 to 30% too narrow, by our tests."], "caution": "Some of these results are doubtful; see the notes after them.", "structure": {"cell": {"a": 9.389, "b": 5.545, "c": 5.595, "beta": 125.55}, "sites": [["Nb", "4a", 0, 0.2183, 0], ["O", "4a", 0.0391, 0.0274, 0.7668], ["O", "4a", 0.2614, 0.3016, 0.2713], ["F", "4a", 0.4859, 0.0246, 0.7671]], "relaxed_in": "r²SCAN", "starting_structure": "a calculated one from the Materials Project"}, "values": {"infrared_active_lines": 21, "strongest_line_cm-1": 572, "its_intensity_km_per_mol": 2300, "total_intensity_km_per_mol": 8765, "highest_polar_longitudinal_frequency_cm-1": 1030, "lines": [{"frequency_cm-1": 56, "symmetry": "A′ (⊥ b)", "relative_intensity": 4, "raman_active": true, "kinetic_energy": "O 50%, F 47%"}, {"frequency_cm-1": 68, "symmetry": "A″ (∥ b)", "relative_intensity": 0, "raman_active": true, "kinetic_energy": "O 66%, F 31%"}, {"frequency_cm-1": 118, "symmetry": "A′ (⊥ b)", "relative_intensity": 32, "raman_active": true, "kinetic_energy": "F 40%, O 37%, Nb 23%"}, {"frequency_cm-1": 132, "symmetry": "A′ (⊥ b)", "relative_intensity": 14, "raman_active": true, "kinetic_energy": "O 67%, F 21%"}, {"frequency_cm-1": 156, "symmetry": "A″ (∥ b)", "relative_intensity": 5, "raman_active": true, "kinetic_energy": "O 60%, F 23%, Nb 17%"}, {"frequency_cm-1": 180, "symmetry": "A′ (⊥ b)", "relative_intensity": 5, "raman_active": true, "kinetic_energy": "O 76%, F 21%"}, {"frequency_cm-1": 200, "symmetry": "A′ (⊥ b)", "relative_intensity": 41, "raman_active": true, "kinetic_energy": "F 45%, Nb 36%, O 19%"}, {"frequency_cm-1": 205, "symmetry": "A″ (∥ b)", "relative_intensity": 16, "raman_active": true, "kinetic_energy": "F 55%, Nb 30%, O 15%"}, {"frequency_cm-1": 215, "symmetry": "A″ (∥ b)", "relative_intensity": 0, "raman_active": true, "kinetic_energy": "F 58%, O 36%"}, {"frequency_cm-1": 318, "symmetry": "A″ (∥ b)", "relative_intensity": 2, "raman_active": true, "kinetic_energy": "O 54%, F 26%, Nb 20%"}, {"frequency_cm-1": 352, "symmetry": "A′ (⊥ b)", "relative_intensity": 2, "raman_active": true, "kinetic_energy": "Nb 59%, O 30%"}, {"frequency_cm-1": 362, "symmetry": "A″ (∥ b)", "relative_intensity": 2, "raman_active": true, "kinetic_energy": "O 52%, Nb 42%"}, {"frequency_cm-1": 369, "symmetry": "A″ (∥ b)", "relative_intensity": 11, "raman_active": true, "kinetic_energy": "Nb 56%, O 39%"}, {"frequency_cm-1": 402, "symmetry": "A′ (⊥ b)", "relative_intensity": 9, "raman_active": true, "kinetic_energy": "O 54%, F 34%"}, {"frequency_cm-1": 412, "symmetry": "A″ (∥ b)", "relative_intensity": 5, "raman_active": true, "kinetic_energy": "O 43%, Nb 38%, F 19%"}, {"frequency_cm-1": 424, "symmetry": "A′ (⊥ b)", "relative_intensity": 7, "raman_active": true, "kinetic_energy": "F 48%, O 35%, Nb 17%"}, {"frequency_cm-1": 428, "symmetry": "A″ (∥ b)", "relative_intensity": 9, "raman_active": true, "kinetic_energy": "F 57%, O 33%"}, {"frequency_cm-1": 563, "symmetry": "A′ (⊥ b)", "relative_intensity": 87, "raman_active": true, "kinetic_energy": "O 94%", "motion": "stretches Nb–O"}, {"frequency_cm-1": 572, "symmetry": "A′ (⊥ b)", "relative_intensity": 100, "raman_active": true, "kinetic_energy": "O 94%", "motion": "stretches Nb–O"}, {"frequency_cm-1": 682, "symmetry": "A″ (∥ b)", "relative_intensity": 24, "raman_active": true, "kinetic_energy": "O 85%", "motion": "stretches Nb–O"}, {"frequency_cm-1": 1001, "symmetry": "A″ (∥ b)", "relative_intensity": 5, "raman_active": true, "kinetic_energy": "O 95%", "motion": "stretches Nb–O"}]}, "ground_state": {"method": "r²SCAN", "program": "dft", "energy_above_hull_meV_per_atom": 37, "magnetic_order": "none"}, "notes_on_the_results": {"notes": ["The second strongest line, at 563 cm⁻¹, is 87% as strong as the strongest, so a small error could make them change places.", "The Born charges, as means over directions and each element's atoms, are 7.65 for Nb, −2.99 for O and −1.67 for F. A line's dipole needn't follow from the mean Born charges, since their principal values run from −7.04 to −0.87 for O and from −3.42 to −0.74 for F.", "The remaining notes are on the crystal's structure and ground state.", "The crystal lies 37 meV per atom above another structure of this formula, one from our own calculations in space group P3_121."]}, "run_times": {"this_property": ["r²SCAN DFPT Γ-point phonons, permittivity and Born charges with their ground state (8 atoms, 5×5×5 k-mesh, further k-points of its own for the field's response): 20 s on 16 vCPUs (AMD EPYC)."]}}